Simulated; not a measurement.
{"property": "capture of carriers at a defect's level", "host": "monoclinic HfO₂", "formula": "HfO2", "space_group": "P2_1/c", "defect": "C on a site of O next to Sc on a site of Hf", "symbol": "C_O–Sc_Hf", "level": "(+1/0)", "lies_on": "site 2 of O's 2 kinds (3 Hf at a mean 2.08 Å in the crystal)", "series": ["Capture at the levels of C_O–Sc_Hf in monoclinic HfO₂", "Capture at the (+1/0) level of C_O in monoclinic HfO₂, alone and with a neighbouring defect", "Capture at the (+1/0) level of Sc_Hf in monoclinic HfO₂, alone and with a neighbouring defect"], "method": "Every value is calculated by DFT, and not measured, in our plane-wave PAW DFT code. Each is under its method's name: the screened hybrid HSE06; DD-r²SCAN, which is r²SCAN with a share of 1/ε∞ = 0.22 of unscreened exact exchange; the middle-range hybrid HISS; or plain r²SCAN, whose gap is too narrow. The cell has 144 sites, on r²SCAN's lattice, with one mean-value k-point and smooth cutoffs centred on 510 eV (HSE06 and HISS) and 540 eV (DD-r²SCAN and r²SCAN). Each charge's start came from a search of many sites, shapes and spins in r²SCAN and HSE06, on an earlier build. HSE06 relaxed those starts. To find two states that a downhill path joins, one charge's structure is then given the other charge and relaxed. Each method relaxed both states at those spins, and followed each along the line through the minima, with closed shells kept unpolarised. Lower electronic states were searched for at both minima's structures, and not at the other points. The points take a looser SCF tolerance than the default, which moved a test's energy by under 0.2 meV. Where the carrier leaves its orbital on the defect, the difference of the two curves is extended as a straight line. Levels have Kumagai and Oba's correction (Phys. Rev. B 89, 195205), and count from that method's own band edges. The ions beyond the cell are added, as a second vibration that a point charge displaces, to the relaxation energies, Huang–Rhys factors, light, barriers and cross-sections. Cross-sections follow Alkauskas, Yan and Van de Walle (Phys. Rev. B 90, 075202), on each method's anharmonic curves. All take HSE06's electron–phonon coupling with the bands within 26 meV of the edge, uncorrected for the cell's charge, and a point charge's Sommerfeld factor at HSE06's harmonic mean mass. That analysis is by our own code. There is no spin–orbit coupling, dispersion term, vibrational entropy or narrowing of the gap by vibrations.", "lab_check": {"result": "This kind missed most of the marks that were set before it was compared with measurements. Only its levels passed. The figures are HSE06's, mostly for Si, Ge and GaN, and no gate oxide or silicon nitride was checked.", "levels": "Passed in HSE06 and DD-r²SCAN, and missed in the other two. 55 of 57 were found, and missed by 0.13 eV on average (10% of the gap), and by up to 0.67. DD-r²SCAN's missed by 0.13, HISS's by 0.18 and r²SCAN's by 0.28. Differences within a host missed by 0.14 eV, which is 90% of their mean size, though those over 0.2 eV had the right sign in 93% of pairs. The only three in oxides (Ga₂O₃ and ZnO) were all about 0.4 eV too shallow (34 to 71% of their depth). HSE06's gaps of GaN and AlN are 8% too narrow, and the other hybrids' 5 to 16% too wide. Oxides' gaps may be further off.", "relaxation_energies": "Missed. 20 were too large by 0.17 eV on average (53% of the measured mean), as an offset and not a factor, and the other hybrids' were larger still. In GaN about 0.07 eV of that comes from how the measured ones are defined. Changes within a host were good to 28%, and those over 0.1 eV had the right sign in 96% of pairs. Ten phonon energies were 37% too low, largely as they leave out the ions beyond the cell.", "light": "Missed. All 16 energies were too low, by 0.45 eV on average (17%; DD-r²SCAN's missed by 12% and HISS's by 11%) and by up to 1.3 in ZnO, though changes over 0.2 eV within a host all had the right sign. Ten widths in GaN were within 11% on average, but their order was unreliable.", "cross_sections": "Missed badly. 30 of 44 got a value. The 16 that release under three times their relaxation energy were off by a median factor of 10, and by up to 10⁵. The other 14 were off by a median factor of about 6,000, and by up to 10¹⁰ or more, nearly all too low, as were all 7 at attractive centres.", "barriers": "Missed. The cross-sections' own had a value for only 11, which missed by 0.02 eV on average, or as much as their size. Of the 16 classical barriers on the curves, 8 were under 0.1 eV, and the rest were 0.12 to 2.3 eV. So a high barrier or a small cross-section here doesn't show that the real capture is slow."}, "known_error": "A random sample, of 69 levels of 25 defects, was repeated in HSE06 in a cell about twice as large, at one k-point. In gaps over 2 eV the levels moved by 0.3% of the gap on average, the relaxation energies by 1.5% of their mean and the barriers by 5% of theirs. In narrower gaps those were 1.3%, 7% and 27%, the last mostly in a few cases. Cross-sections typically moved under twofold, but at worst by over 10⁵ (in Ge). By the later, fuller set of those repeats, about one in nine distances between the minima, and one in seven Huang–Rhys factors, moved by 10% or more. Searching 26 crossings in all coordinates changed their barriers by about 20% of their mean, and lowered 5 by over 0.1 eV. In a small cell, VASP's HSE06 repeated 172 sums of the two relaxation energies to 0.3% of their mean in the wider gaps, and to 0.5% in the narrower. In one more it ended in another electronic state, and was 55% higher. A barrier that rests on an extended curve is rough. Searching 61 defects again, with three times the random moves, found a lower state at 7 of their 183 stable charges (4%).", "definitions": "Q is the mass-weighted distance along the straight line from the higher charge's minimum (x = 0) to the lower's (x = 1). A charge's relaxation energy is its energy at the other's structure above its own minimum. Its phonon energy is from the cell's curvature along Q about that minimum, and its Huang–Rhys factor counts the phonons in its relaxation. A barrier on the curves is the least classical energy at which the two states meet, with the carrier at its band's edge. Tunnelling or a crossing off the line can make a real activation energy far lower, and a repulsive centre's field adds to it. Marcus's is (released − λ)²/4λ, for the mean relaxation energy λ, where the two are within twofold. A capture is inverted if it releases more than the final charge's relaxation energy. Light's energies are vertical ones, between the level and that band's edge. They're given where they lie in the gap and both charges keep the carrier on the defect, and don't show that it glows. A width is at half height, for a Gaussian. It takes one vibration along the line for all those in the cell, and so is narrower than they would give wherever soft and stiff ones both take part. A cross-section is for direct capture by many phonons alone, into one final structure, and is the coefficient over √(3kT/m), with the density-of-states mass. It leaves out capture through excited or hydrogen-like states, other vibrations, Auger capture and light, so a real one can be far larger. The carrier is taken to be in its band, though many oxides trap holes by themselves. A host's atom between the sites, with an empty site beside it, has sometimes just swung aside by about 1 Å, with its bonds whole. A small v is a vacancy.", "notes_with_values_in_HSE06_unless_they_name_another_method": ["In this host HSE06 traps a hole with no defect, about 0.11 eV from its band's edge. So a defect binds one only by as much as its level is deeper than that.", "Some of these results are doubtful; see the notes after them."], "band_gap_eV": {"HSE06": 5.72, "DD-r²SCAN": 6.58, "HISS": 6.58, "r²SCAN": 4.59}, "level_above_valence_band_eV": {"HSE06": 3.17, "DD-r²SCAN": 3.7, "HISS": 3.86, "r²SCAN": 2.39}, "distance_between_the_minima_u½Å": {"HSE06": 2.59, "DD-r²SCAN": 2.58, "HISS": 2.57, "r²SCAN": 2.5}, "longest_move_of_an_atom_Å": {"HSE06": 0.13, "DD-r²SCAN": 0.13, "HISS": 0.13, "r²SCAN": 0.13}, "part_of_each_relaxation_energy_from_ions_beyond_the_cell_eV": 0.28, "states": [{"charge": 1, "net_spin_μB": 2, "structure_in_HSE06": "One C lies 0.89 Å from a 3-fold site of O, with 1 O at 1.31 Å, 1 Sc at 2.31 Å and 2 Hf at 2.44 to 2.46 Å. One Sc lies 0.30 Å from a 7-fold site of Hf, with 6 O at 2.06 to 2.18 Å and 1 C at 2.31 Å. Those two atoms are 2.31 Å apart.", "relaxation_energy_eV": {"HSE06": 1.09, "DD-r²SCAN": 1.12, "HISS": 1.17, "r²SCAN": 1.01}, "phonon_energy_meV": {"HSE06": 31, "DD-r²SCAN": 32, "HISS": 33, "r²SCAN": 31}, "Huang_Rhys_factor": {"HSE06": 29.0, "DD-r²SCAN": 30.0, "HISS": 30.0, "r²SCAN": 27.0}}, {"charge": 0, "net_spin_μB": 1, "structure_in_HSE06": "One C lies 0.95 Å from a 3-fold site of O, with 1 O at 1.38 Å, 2 Hf at 2.25 to 2.49 Å and 1 Sc at 2.28 Å. One Sc lies on a 7-fold site of Hf, with 6 O at 2.11 to 2.22 Å and 1 C at 2.28 Å. Those two atoms are 2.28 Å apart.", "relaxation_energy_eV": {"HSE06": 1.06, "DD-r²SCAN": 1.08, "HISS": 1.13, "r²SCAN": 0.98}, "phonon_energy_meV": {"HSE06": 32, "DD-r²SCAN": 33, "HISS": 34, "r²SCAN": 31}, "Huang_Rhys_factor": {"HSE06": 27.0, "DD-r²SCAN": 28.0, "HISS": 28.0, "r²SCAN": 25.0}}], "electron_capture": {"reaction": "C_O–Sc_Hf(+1) + e⁻ → C_O–Sc_Hf(0)", "centre": "attractive", "energy_released_eV": {"HSE06": 2.55, "DD-r²SCAN": 2.88, "HISS": 2.72, "r²SCAN": 2.19}, "Marcus's_barrier_eV": {"HSE06": 0.51, "DD-r²SCAN": 0.72, "HISS": 0.53, "r²SCAN": 0.36}, "emitted_light_eV": {"HSE06": 1.5, "DD-r²SCAN": 1.8, "HISS": 1.59, "r²SCAN": 1.22}, "its_width_at_0_K_eV": {"HSE06": 0.5, "DD-r²SCAN": 0.51, "HISS": 0.52, "r²SCAN": 0.49}, "absorbed_light_that_frees_the_carrier_eV": {"HSE06": 3.64, "DD-r²SCAN": 4.01, "HISS": 3.89, "r²SCAN": 3.21}, "doubts_on_the_cross_section": "With the coupling at C_O–Sc_Hf(+1) instead, HSE06 gives 2e-21 cm². An attractive centre often captures much faster through its hydrogen-like states.", "direct_multiphonon_cross_section_at_300_K_cm²": {"HSE06": 2.1e-20, "DD-r²SCAN": 1.6e-22, "HISS": 9.2e-21, "r²SCAN": 7.6e-19}, "its_range_among_the_hybrids_in_decades": 2.1, "in_HSE06": {"coupling_eV_per_u½Å": 0.0068, "coupling_taken_at": "C_O–Sc_Hf(0)", "Sommerfeld_factor_at_300_K": 10.0, "coefficient_at_300_K_cm³_per_s": 2e-13, "cross_section_cm²": {"150 K": 4.5e-21, "450 K": 1.3e-19}, "its_activation_energy_near_300_K_eV": 0.1}}, "hole_capture": {"reaction": "C_O–Sc_Hf(0) + h⁺ → C_O–Sc_Hf(+1)", "centre": "neutral", "energy_released_eV": {"HSE06": 3.17, "DD-r²SCAN": 3.7, "HISS": 3.86, "r²SCAN": 2.39}, "Marcus's_barrier_eV": {"HSE06": 1.02, "DD-r²SCAN": 1.52, "HISS": 1.6, "r²SCAN": 0.49}, "emitted_light_eV": {"HSE06": 2.08, "DD-r²SCAN": 2.57, "HISS": 2.69, "r²SCAN": 1.38}, "its_width_at_0_K_eV": {"HSE06": 0.52, "DD-r²SCAN": 0.53, "HISS": 0.55, "r²SCAN": 0.51}, "absorbed_light_that_frees_the_carrier_eV": {"HSE06": 4.22, "DD-r²SCAN": 4.78, "HISS": 4.99, "r²SCAN": 3.37}, "direct_multiphonon_cross_section_at_300_K_cm²": {"HSE06": "under 1e-24", "DD-r²SCAN": "under 1e-24", "HISS": "under 1e-24", "r²SCAN": 5e-21}, "in_HSE06": {"coupling_eV_per_u½Å": 0.0031, "coupling_taken_at": "C_O–Sc_Hf(+1)", "Sommerfeld_factor_at_300_K": 1.0}}, "agreement_between_methods": {"the_level_lies": {"in the gap's upper half": "HSE06, DD-r²SCAN, HISS and r²SCAN"}, "the_lower_barrier_on_the_curves_is": {"the electron's": "HSE06, DD-r²SCAN and HISS", "neither, within 0.05 eV or both too high": "r²SCAN"}, "the_electron's_capture_is": {"inverted": "HSE06, DD-r²SCAN, HISS and r²SCAN"}, "the_hole's_capture_is": {"inverted": "HSE06, DD-r²SCAN, HISS and r²SCAN"}, "range_of_λ_among_the_hybrids_as_percent_of_its_mean": 7}, "atoms_in_HSE06": {"orbital_that_takes_the_carrier": "By Löwdin's projections at x = 0.5 and one k-point, which can make like atoms differ, it has 45% on C1 (mostly p), 12% on Sc1 (mostly d), 10% on O1 (mostly p) and 10% on Hf1 (mostly d), and 1% on the half of the atoms that is furthest from the defect.", "bonds_and_near_distances_that_change_most_Å_from_+1_to_0": ["C1–Hf1 2.444 → 2.252", "Hf5–C1 3.167 → 3.023", "Hf4–C1 3.162 → 3.020", "O11–Hf1 2.139 → 2.253", "O10–Hf1 2.162 → 2.247", "O1–Hf3 2.323 → 2.241"], "columns": "atom | place at x = 0, in Å from the defect's middle | move to x = 1, in Å | moments at x = 0 and 1, in μB | Bader charges likewise", "nearest_atoms": ["C1 | -1.13 -0.16 0.14 | -0.10 -0.02 0.07 | 0.96 0.51 | -0.04 -0.52", "Sc1 | 1.13 0.16 -0.14 | -0.13 -0.02 0.01 | 0.14 0.03 | 2.10 2.08", "O1 | -0.74 1.00 0.59 | -0.01 0.06 -0.01 | 0.30 0.13 | -1.31 -1.30", "O2 | 2.52 1.36 -1.08 | -0.04 -0.01 0.00 | 0.01 0.00 | -1.40 -1.41", "O3 | 1.98 -1.36 -1.28 | -0.02 -0.01 0.00 | 0.00 0.00 | -1.40 -1.40", "O4 | 1.56 -1.27 1.36 | -0.01 -0.01 0.01 | 0.01 0.01 | -1.40 -1.41", "O5 | 0.14 0.86 -1.92 | -0.01 0.00 -0.05 | 0.03 0.00 | -1.36 -1.36", "Hf1 | -2.09 -2.39 0.44 | 0.05 0.12 0.00 | 0.09 0.04 | 2.73 2.66", "Hf2 | -1.60 -0.14 -2.27 | 0.01 -0.01 0.01 | 0.15 0.10 | 2.70 2.68", "O7 | -2.76 1.39 -1.09 | 0.01 0.01 -0.01 | 0.03 0.03 | -1.40 -1.40", "O8 | -3.07 -1.34 -1.24 | -0.04 0.01 -0.02 | 0.03 0.03 | -1.41 -1.41", "O9 | -1.34 -1.78 2.34 | -0.02 -0.05 0.06 | 0.05 0.04 | -1.35 -1.35", "Hf3 | -2.17 2.82 0.35 | 0.02 -0.02 0.01 | 0.04 0.02 | 2.75 2.75", "Hf4 | -2.48 -0.21 3.00 | 0.01 0.00 -0.04 | 0.02 0.01 | 2.78 2.77", "Hf5 | -4.27 0.20 -0.06 | 0.05 -0.01 0.01 | 0.03 0.01 | 2.77 2.76", "O10 | -2.71 -3.85 -1.02 | 0.01 0.02 -0.01 | 0.00 0.00 | -1.40 -1.41", "O11 | -3.11 -3.89 1.57 | -0.01 -0.01 0.00 | 0.00 0.00 | -1.40 -1.40"]}, "curves_in_HSE06": {"columns": "x | Q in u½Å | the cell's energy in eV above its own minimum, of C_O–Sc_Hf(+1) | of C_O–Sc_Hf(0). Brackets mark a point that the curve leaves out, as one charge's electrons are changing their state there or before it, and a dash one that wasn't obtained.", "points": ["-1.87 | -4.84 | 2.591 | –", "-1.36 | -3.52 | 1.394 | (3.827)", "-0.88 | -2.29 | 0.595 | 2.555", "-0.42 | -1.09 | 0.137 | 1.510", "0.00 | 0.00 | 0.000 | 0.772", "0.25 | 0.65 | 0.049 | 0.442", "0.50 | 1.29 | 0.198 | 0.200", "0.75 | 1.94 | 0.450 | 0.051", "1.00 | 2.59 | 0.807 | 0.000", "1.42 | 3.67 | 1.641 | 0.148", "1.84 | 4.75 | 2.789 | 0.611", "2.25 | 5.82 | 4.234 | 1.412", "2.68 | 6.93 | (5.703) | 2.614"]}, "host_crystal": {"primitive_cell_Å": ["5.1136 0.0000 -0.0068", "0.0000 5.1816 0.0000", "-0.8647 0.0000 5.2237"], "supercell_matrix": [[-1, 2, -1], [1, 2, 1], [2, -1, -1]], "nearest_image_Å": 12.4, "means_over_directions_in_r²SCAN": {"optical_permittivity": 4.55, "static_permittivity": 17.6, "mean_longitudinal_optical_phonon_meV": 83}, "masses_of_one_band_and_valley_in_HSE06": {"electron": {"density_of_states": 1.6, "harmonic_mean": 1.3}, "hole": {"density_of_states": 3.1, "harmonic_mean": 2.7}}}, "notes_on_the_results": {"notes_with_values_in_HSE06_unless_they_name_another_method": ["In the search for starts C_O–Sc_Hf(+1) had another spin within 0.1 eV, so its spin is undecided."]}, "run_times": ["HSE06 relaxation and search for lower electronic states in our DFT code, 3 runs (144 atoms): 37 to 44 s each on one H100.", "HSE06 in our DFT code: both charges' relaxations, the points of both curves, and the searches for lower electronic states (144 atoms): 296 s on one H100.", "HSE06 relaxation of the perfect supercell, and band edges in the primitive cell, in our DFT code (144 atoms): 19 s on one H200.", "HSE06 electron–phonon couplings with the band edges in our DFT code (144 atoms): 210 s on one H100.", "DD-r²SCAN in our DFT code: both charges' relaxations, the points of both curves, and the searches for lower electronic states (144 atoms): 401 s on one H100.", "DD-r²SCAN relaxation of the perfect supercell, and band edges in the primitive cell, in our DFT code (144 atoms): 17 s on one H200.", "HISS in our DFT code: both charges' relaxations, the points of both curves, and the searches for lower electronic states (144 atoms): 387 s on one H100.", "HISS relaxation of the perfect supercell, and band edges in the primitive cell, in our DFT code (144 atoms): 49 s on one H200.", "r²SCAN in our DFT code: both charges' relaxations, the points of both curves, and the searches for lower electronic states (144 atoms): 1,800 s on 32 vCPUs (Intel Xeon 6975P-C).", "r²SCAN relaxation of the perfect supercell, and band edges in the primitive cell, in our DFT code (144 atoms): 20 s on 32 vCPUs (AMD EPYC)."]}